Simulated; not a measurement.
{"formula": "Pt2FeAl", "space_group": "P4/mmm", "property": "electric field gradients and quadrupole couplings", "method": {"name": "r²SCAN", "program": "dft", "known_error": "These runs use the DFT code's usual PAW data, as the ground state did."}, "notes": ["The gradients are for atoms at rest. Vzz is the tensor's principal value of largest size. A coupling is the size of eQVzz/h, for the isotope's tabulated quadrupole moment Q (Stone, IAEA, INDC(NDS)-0833, 2021).", "Spin–orbit coupling is left out, which can move the gradients at and beside Pt. In our tests it moved some heavy elements' by next to nothing, and Bi's in Bi₂Se₃ by over half.", "We haven't compared a gradient at Pt with measurement, so the known error doesn't cover it.", "The gradients are those of the magnetic state, whose order, uneven filling of the orbitals or slight distortion can give a site a gradient or an asymmetry that the structure's symmetry forbids. Where it makes a site's atoms differ, the largest is given. An NQR line leaves out the hyperfine field of that order, which would split it.", "The remaining notes are on the crystal's structure and ground state.", "r²SCAN puts the magnetic metals Cr, Fe and Co too low in energy beside many of their compounds, so one that has been made can seem unstable, most of all where that element is among its competing phases.", "r²SCAN can give a metal moments that are too large, or that the real one lacks, and can choose the wrong order."], "caution": "Some of these results are doubtful; see the notes after them.", "structure": {"cell": {"a": 2.795, "c": 7.213}, "sites": [["Pt", "2g", 0, 0, 0.2606], ["Fe", "1c", 0.5, 0.5, 0], ["Al", "1d", 0.5, 0.5, 0.5]], "relaxed_in": "r²SCAN", "starting_structure": "a calculated one from the Alexandria database"}, "values": {"sites": {"Pt": {"Vzz_1e21_V_per_m2": 8.41, "asymmetry": 0.0, "Vzz_axis": "along c"}, "Fe": {"Vzz_1e21_V_per_m2": 5.58, "asymmetry": 0.0}, "Al": {"Vzz_1e21_V_per_m2": -0.82, "asymmetry": 0.0, "isotope": "27Al", "quadrupole_coupling_size_MHz": 2.92, "highest_NQR_line_MHz": 0.876}}}, "ground_state": {"method": "r²SCAN", "program": "dft", "energy_above_hull_meV_per_atom": 25, "magnetic_order": "antiferromagnetic", "kind_of_order_is_decided_in_this_method": false}, "notes_on_the_results": {"notes": ["By Löwdin's projections in the DFT code, Pt's d orbitals hold 9.05 electrons, and dxy + dx²−y² − (dxz + dyz)/2 − dz² is −0.07, with z along the axis of Vzz. These counts move charge from anions to cations, so they compare only between sites with like neighbours, and to about 0.03 electron. A positive imbalance makes Vzz more positive, but uneven p orbitals, which aren't counted, often outweigh it.", "The gradient at Pt is what is left of large parts that cancel.", "At Fe and Al, a coarser mesh of k-points may change the gradient by up to a quarter, or by 0.04 × 10²¹ V/m² where it is small.", "The remaining notes are on the crystal's structure and ground state.", "The magnetic order is undecided, since the lowest states are too close to rank with confidence."]}, "run_times": {"this_property": ["r²SCAN single point with electric field gradients (8 atoms, 3,528 k-points, spin-polarised): 29 s on 16 vCPUs (Intel Xeon).", "r²SCAN single point with electric field gradients on a coarser k-mesh as a check (8 atoms, 1,536 k-points, spin-polarised): 1.7 min on 4 vCPUs (Intel Xeon).", "r²SCAN single point (8 atoms, 1,944 k-points, spin-polarised): 27 s on 16 vCPUs (AMD EPYC).", "Together these used 22 vCPU-minutes."]}}